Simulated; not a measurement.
{"formula": "ZnAlSn2As4", "space_group": "I-42m", "property": "plasma frequency and Fermi velocity", "method": {"name": "r²SCAN+rVV10", "program": "The DFT code and BoltzTraP2 26.3.1", "known_error": "In our tests on 28 metals, its plasma frequencies missed the measured ones by 13% in the median and were mostly too high, most of all in the magnets Fe and FeSn, at 1.7 and 2.6 times the measured."}, "notes": ["BoltzTraP2 interpolated the bands from 3042 irreducible k-points. The sums over the Fermi surface are at 300 K, without spin–orbit coupling. The plasma frequency is Drude's, unscreened. All electrons are taken to have one mean free path λ, which isn't calculated. Correlations that make electrons heavier are left out."], "structure": {"cell": {"a": 5.948, "c": 11.697}, "sites": [["Zn", "2a", 0, 0, 0], ["Al", "2b", 0, 0, 0.5], ["Sn", "4d", 0, 0.5, 0.25], ["As", "8i", 0.2496, 0.2496, 0.3893]], "relaxed_in": "r²SCAN+rVV10", "starting_structure": "a calculated one from the Alexandria database"}, "values": {"plasma_frequency_eV": 3.41, "rms_fermi_velocity_1e5_m_per_s": 6.0, "resistivity_times_mean_free_path_1e-16_ohm_m2": 26.7, "lowest_plasma_frequency_eV": 2.87, "highest_plasma_frequency_eV": 3.65, "resistivity_times_mean_free_path_along_best_axis_1e-16_ohm_m2": 24.0, "resistivity_times_mean_free_path_along_worst_axis_1e-16_ohm_m2": 34.7}, "ground_state": {"method": "r²SCAN+rVV10", "program": "dft", "energy_above_hull_meV_per_atom": 90, "magnetic_order": "none"}, "notes_on_the_results": {"notes": ["The plasma frequency is 3.65 eV in the ab plane and 2.87 along c, with a root mean square of 3.41. On their own k-mesh, these sums have 0.32 states per eV and atom at the Fermi level.", "The resistivity times λ is 24.0 × 10⁻¹⁶ Ω m² in the ab plane and 34.7 along c, with a harmonic mean of 26.7.", "The remaining notes are on the crystal's structure and ground state.", "The crystal's relaxation began in space group Fmm2 with 8 atoms in the primitive cell, and ended within 0.03 Å of the higher symmetry of space group I-42m."]}, "run_times": {"this_property": ["r²SCAN+rVV10 single point with band energies, 10 runs (8 atoms, 245 k-points): from 10 s (bands at 79 k-points) to 57 s (bands at 1,521 k-points) on 16 vCPUs (AMD EPYC), summing to 5.3 min.", "BoltzTraP2, band interpolation and Boltzmann transport, 5 runs (8 atoms, 5 bands): from 6 s (79 irreducible k-points) to 74 s (3,042 irreducible k-points) on 4 vCPUs (AMD EPYC), summing to 1.8 min.", "Together these used 92 vCPU-minutes."]}}